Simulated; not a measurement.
{"title": "The residual resistivity of IrAl (CsCl type) with Al on sites of Ir, 11.8 for each 100 of all its sites, which is 24% of its Ir sites", "composition, at.%": {"Ir": 38.2, "Al": 61.8}, "the perfect crystal": "IrAl (CsCl type), Pm-3m (221)", "series": ["The residual resistivity of IrAl (CsCl type) with Al on sites of Ir", "The residual resistivity of IrAl (CsCl type) with defects, about 12 for each 100 of all the crystal's sites", "The residual resistivity of aluminides with Al on sites of the other element, about 12 for each 100 of all the crystal's sites"], "method": "The Kubo–Greenwood formula, summed by our own script on the levels and velocities of plane-wave PAW DFT in VASP 6.6.1, in r²SCAN, PBEsol and LDA, all on structures that PBEsol relaxed at 400 eV on 2×2×2 k-points. Each method has one self-consistent run on each cell, on 8 other inequivalent k-points, at 400 eV, with a Gaussian smearing of 0.1 eV and the PBE PAW datasets Al and Ir. The runs have no spin, and no moments were tried. A periodic cell conducts perfectly by itself, so each one's conductivity, as a mean over directions, was summed with an added scattering rate η of 0.1 to 0.5 eV (a Lorentzian's half width), and fitted to 1/(ρ + aη) + cη. The result is the cells' mean ρ, and the extrapolation is our own. The atoms are at rest, so it leaves out phonons, as well as grain boundaries, surfaces, spin–orbit coupling and localisation beyond the cell.", "structures found by": "Three supercells of different shapes each had 106 Ir and 106 Al sites. In each, 25 random Ir atoms were replaced by Al. Each cell was shaken and relaxed on the learned potential PET-MAD, which moved only its atoms, and PBEsol then relaxed its atoms and its cell. The disorder is frozen in, and wasn't annealed. We didn't calculate whether the crystal would hold so much, or would hold it in this form, so a real film may instead have other defects, clusters or a second phase.", "our tests": "We compared about 680 of our results with about 3 defects for each 100 sites, in PBEsol, with the dilute limit by another method and program, which they needn't match exactly. In hosts with ample carriers, about 530 defects with no spin gave a median of 0.99 times that limit, with four fifths between 0.78 and 1.22 times, and all between 0.3 and 2.5. Another 70 weak scatterers, whose limit is under 5 µΩ·cm, gave 0.8 to 2.3 times, and 34 that were run with spin 0.2 to 1.9. In semimetals and other hosts with few carriers, 46 gave 0.1 to 3.3 times. That leaves out the cases that we call unresolved and ten whose guests lay in another place, and no larger amount was compared. The functionals share these errors, so their spread is no bound on them.", "lab check": "This method narrowly passed its lab check on crystals. r²SCAN (or PBEsol, for three with moments) was off by a factor of 1.32 on average, where our limit for passing is 1.35, against the measured residual resistivities of 21 crystals with 2 to 26% of vacancies or solutes. It gave 0.6 to 1.3 times the measured value, but 3.5 times for one nitride whose perfect crystal is unstable. It put in the right order all ten pairs that differ only in amount, and whose measured values differ by over 20%. None had interstitials or exchanged atoms, and none was of NiAl, TiN, Ru, Mo, Rh or Ir.", "doubts": ["Spin–orbit coupling, which these values lack, raised the resistivity of a lone defect of their sort by 46% in our other runs.", "Some of these results are doubtful; see the notes after them."], "results": {"r²SCAN": {"the residual resistivity, in µΩ·cm": 104, "the same from each cell alone, µΩ·cm": [97.9, 109, 105], "the same from η of 0.2 to 0.6 eV, µΩ·cm": 108, "the same for the perfect crystal, which should give zero, µΩ·cm": 1.2, "states at the Fermi level, per eV and atom": 0.25, "the perfect crystal's states there": 0.18}, "PBEsol": {"the residual resistivity, in µΩ·cm": 103, "the same from each cell alone, µΩ·cm": [97.0, 106, 107], "the same from η of 0.2 to 0.6 eV, µΩ·cm": 107, "the same for the perfect crystal, which should give zero, µΩ·cm": 2.0, "states at the Fermi level, per eV and atom": 0.27, "the perfect crystal's states there": 0.19}, "LDA": {"the residual resistivity, in µΩ·cm": 103, "the same from each cell alone, µΩ·cm": [96.8, 105, 107], "the same from η of 0.2 to 0.6 eV, µΩ·cm": 107, "the same for the perfect crystal, which should give zero, µΩ·cm": 2.2, "states at the Fermi level, per eV and atom": 0.27, "the perfect crystal's states there": 0.19}}, "the methods' range, as % of their mean": 1, "the resistivity over the number of defects for each 100 of all the sites, µΩ·cm": {"r²SCAN": 8.8, "PBEsol": 8.7, "LDA": 8.7}, "each element's rough share of the states at the Fermi level within the atoms' spheres, in r²SCAN, %": {"Ir": 87, "Al": 13}, "the relaxed cells, in PBEsol": {"density, g/cm³": 10.7, "the perfect crystal's density, g/cm³": 13.6, "swelling over the perfect crystal with as many sites, % by volume (unsure by 0.5 points or more)": 4.3, "the largest principal strain of any cell against the perfect crystal, at equal volumes, % (unsure by up to 2 points)": 10.5, "rms move of the atoms from their sites, Å": 0.18, "shortest and typical distance from an atom of the first element to the nearest of the second, Å": {"Ir–Ir": [2.79, 2.89], "Ir–Al": [2.48, 2.55], "Al–Al": [2.57, 2.67]}}, "the first cell": {"vectors, Å": [[0.002, -11.545, 5.766], [3.355, -5.779, -11.542], [16.753, 2.879, 2.88]], "atoms, Å": [["Al", 5.13, -10.07, -7.27], ["Al", 5.12, -15.96, -4.29], ["Al", 5.31, -12.98, -4.24], ["Al", 3.46, -14.27, -2.89], ["Al", 5.14, -12.82, -1.39], ["Al", 3.59, -11.63, -5.66], ["Al", 5.08, -10.02, -4.16], ["Al", 5.05, -10.06, -1.42], ["Al", 4.89, -10.1, 1.36], ["Al", 4.82, -10.14, 4.29], ["Al", 3.38, -8.58, -8.66], ["Al", 5.12, -7.17, -7.34], ["Al", 5.07, -7.26, -4.16], ["Al", 5.14, -7.31, -1.4], ["Al", 4.86, -7.26, 1.31], ["Al", 4.81, -7.22, 4.29], ["Al", 5.07, -4.41, -7.37], ["Al", 3.39, -5.76, -5.83], ["Al", 5.07, -4.42, -4.16], ["Al", 3.16, -5.91, -2.81], ["Al", 5.08, -4.52, -1.41], ["Al", 4.84, -4.41, 1.32], ["Al", 8.4, -10.14, -7.26], ["Al", 5.02, -12.9, 1.44], ["Al", 3.38, -2.82, -2.86], ["Al", 5.03, -1.34, -1.39], ["Al", 4.97, -1.4, 1.37], ["Al", 8.3, -15.95, -4.41], ["Al", 8.2, -12.98, -4.4], ["Al", 8.34, -12.99, -1.36], ["Al", 8.44, -10.14, -4.37], ["Al", 8.37, -10.05, -1.3], ["Al", 8.53, -10.04, 1.43], ["Al", 6.75, -11.44, 2.92], ["Al", 8.58, -10.03, 4.27], ["Al", 8.6, -7.24, -7.3], ["Al", 6.74, -8.64, -5.76], ["Al", 8.54, -7.25, -4.3], ["Al", 8.42, -7.25, -1.39], ["Al", 8.5, -7.31, 1.43], ["Al", 8.4, -7.3, 4.22], ["Al", 6.62, -8.64, 5.66], ["Al", 11.75, -13.03, -4.34], ["Al", 8.57, -4.28, -7.32], ["Al", 6.83, -5.8, -5.8], ["Al", 8.36, -4.32, -4.24], ["Al", 8.46, -4.36, -1.45], ["Al", 8.55, -4.33, 1.43], ["Al", 6.64, -5.85, 2.74], ["Al", 8.26, -4.31, 4.26], ["Al", 6.66, -2.91, -5.75], ["Al", 8.4, -12.96, 1.5], ["Al", 8.53, -1.47, -1.43], ["Al", 6.7, -2.97, 0.0], ["Al", 8.43, -1.42, 1.41], ["Al", 11.6, -7.23, -7.27], ["Al", 8.44, -10.06, 7.18], ["Al", 11.81, -13.01, -1.5], ["Al", 11.61, -10.14, -4.36], ["Al", 9.97, -11.63, -2.83], ["Al", 11.73, -10.12, -1.41], ["Al", 11.77, -10.12, 1.48], ["Al", 11.7, -10.06, 4.32], ["Al", 11.63, -7.21, -4.32], ["Al", 11.7, -7.18, -1.44], ["Al", 11.78, -7.17, 1.47], ["Al", 11.81, -7.24, 4.25], ["Al", 15.04, -13.06, -4.27], ["Al", 11.66, -4.31, -7.32], ["Al", 11.82, -4.34, -4.19], ["Al", 11.66, -4.37, -1.51], ["Al", 11.59, -4.41, 1.51], ["Al", 11.63, -4.22, 4.33], ["Al", 10.14, -2.85, -5.63], ["Al", 11.88, -1.44, -4.2], ["Al", 11.65, -1.46, -1.52], ["Al", 11.52, -1.41, 1.52], ["Al", 14.9, -7.15, -7.15], ["Al", 11.64, 1.47, 1.52], ["Al", 14.87, -12.99, -1.44], ["Al", 13.4, -11.56, -5.8], ["Al", 14.93, -9.97, -4.23], ["Al", 14.92, -10.05, -1.43], ["Al", 15.02, -10.1, 1.4], ["Al", 15.12, -10.02, 4.35], ["Al", 14.74, -7.26, -4.39], ["Al", 14.9, -7.33, -1.41], ["Al", 15.0, -7.19, 1.41], ["Al", 15.12, -7.25, 4.35], ["Al", 15.23, -7.26, 7.23], ["Al", 15.02, -4.41, -7.23], ["Al", 14.94, -4.4, -4.49], ["Al", 15.09, -4.43, -1.37], ["Al", 15.25, -4.38, 1.39], ["Al", 15.27, -4.32, 4.4], ["Al", 13.38, -5.72, 5.77], ["Al", 18.64, -10.17, -4.32], ["Al", 14.89, -1.38, -4.39], ["Al", 15.09, -1.41, -1.32], ["Al", 13.33, -2.96, 0.02], ["Al", 15.26, -1.43, 1.45], ["Al", 13.45, -2.86, 2.88], ["Al", 15.17, -1.44, 4.34], ["Al", 13.38, 0.06, 0.11], ["Al", 15.16, 1.51, 1.51], ["Al", 18.33, -4.39, -7.31], ["Al", 18.57, -12.97, -1.5], ["Al", 16.72, -11.54, -2.83], ["Al", 18.37, -10.04, -1.39], ["Al", 18.27, -10.07, 1.42], ["Al", 1.58, -12.98, 1.3], ["Al", 16.8, -8.58, -5.63], ["Al", 18.67, -7.25, -4.25], ["Al", 18.5, -7.31, -1.39], ["Al", 1.64, -10.18, -1.5], ["Al", 1.67, -10.15, 1.37], ["Al", 1.66, -10.13, 4.32], ["Al", 18.32, -4.38, -4.29], ["Al", 16.62, -6.06, -3.0], ["Al", 18.39, -4.5, -1.58], ["Al", 1.49, -7.36, -1.43], ["Al", 1.68, -7.25, 1.4], ["Al", 5.14, -13.05, -7.27], ["Al", 16.76, -2.79, -5.87], ["Al", 18.45, -1.25, -4.33], ["Al", 16.65, -2.8, -2.9], ["Al", 1.66, -4.17, -4.41], ["Al", 1.5, -4.28, -1.4], ["Al", 1.81, -4.34, 1.39], ["Al", 1.57, -1.43, -1.42], ["Al", 5.18, -7.2, -10.08], ["Ir", 3.56, -11.48, -8.56], ["Ir", 3.42, -5.79, -11.45], ["Ir", 3.53, -14.36, -5.63], ["Ir", 3.5, -11.63, -2.97], ["Ir", 3.27, -11.62, -0.08], ["Ir", 3.3, -11.68, 2.83], ["Ir", 3.59, -8.57, -5.84], ["Ir", 3.25, -8.59, -2.9], ["Ir", 3.27, -8.7, -0.09], ["Ir", 3.3, -8.7, 2.81], ["Ir", 3.15, -5.84, -8.55], ["Ir", 3.19, -5.83, -0.21], ["Ir", 3.35, -5.77, 2.83], ["Ir", 3.68, -3.0, -5.8], ["Ir", 3.4, -2.92, -0.2], ["Ir", 3.25, -0.04, -0.04], ["Ir", 6.66, -14.48, -5.78], ["Ir", 6.77, -14.44, -2.75], ["Ir", 6.65, -11.42, -5.77], ["Ir", 6.85, -11.49, -2.81], ["Ir", 6.76, -11.54, 0.21], ["Ir", 6.8, -8.65, -8.62], ["Ir", 6.89, -8.67, -2.93], ["Ir", 6.72, -8.65, 0.1], ["Ir", 6.51, -8.66, 3.0], ["Ir", 6.91, -5.78, -8.54], ["Ir", 6.79, -5.82, -2.9], ["Ir", 6.86, -5.73, 0.13], ["Ir", 6.65, -2.83, -2.75], ["Ir", 6.6, -2.99, 2.66], ["Ir", 6.88, 0.09, -0.17], ["Ir", 9.93, -14.32, -3.15], ["Ir", 10.03, -11.7, -5.9], ["Ir", 10.12, -11.68, -0.11], ["Ir", 10.08, -11.54, 2.83], ["Ir", 10.04, -8.7, -5.82], ["Ir", 10.03, -8.79, -2.88], ["Ir", 10.16, -8.69, 0.0], ["Ir", 10.2, -8.63, 2.86], ["Ir", 10.07, -8.53, 5.75], ["Ir", 10.08, -5.75, -8.81], ["Ir", 10.02, -5.64, -5.8], ["Ir", 10.02, -5.78, -2.9], ["Ir", 10.07, -5.81, -0.01], ["Ir", 9.99, -5.78, 2.99], ["Ir", 10.02, -2.89, -2.98], ["Ir", 10.16, -2.9, -0.01], ["Ir", 9.99, -2.88, 2.93], ["Ir", 10.09, 0.04, -0.01], ["Ir", 13.39, -14.44, -2.9], ["Ir", 13.36, -11.54, -2.97], ["Ir", 13.32, -11.52, 0.03], ["Ir", 13.43, -11.53, 3.08], ["Ir", 13.2, -8.75, -5.78], ["Ir", 13.18, -8.67, -2.89], ["Ir", 13.3, -8.64, 0.03], ["Ir", 13.45, -8.63, 2.92], ["Ir", 13.32, -8.65, 5.83], ["Ir", 13.29, -5.76, -8.63], ["Ir", 13.16, -5.78, -5.79], ["Ir", 13.47, -5.78, -2.83], ["Ir", 13.34, -5.63, 0.06], ["Ir", 13.45, -5.57, 3.03], ["Ir", 13.24, -2.91, -5.78], ["Ir", 13.67, -2.9, -2.76], ["Ir", 13.35, -0.19, 2.79], ["Ir", 16.73, -14.36, -2.8], ["Ir", 16.73, -11.63, -0.14], ["Ir", 16.58, -11.64, 2.81], ["Ir", 16.91, -8.71, -3.03], ["Ir", 16.62, -8.67, -0.07], ["Ir", 16.66, -8.67, 2.83], ["Ir", 16.84, -8.66, 5.76], ["Ir", 16.84, -5.92, -5.67], ["Ir", 16.76, -5.86, -0.19], ["Ir", 16.71, -5.84, 2.86], ["Ir", 16.85, -5.81, 5.77], ["Ir", 16.98, -2.92, -0.17], ["Ir", 16.74, -2.9, 2.91], ["Ir", 16.73, 0.03, -0.01], ["Ir", 16.85, 0.02, 3.08]]}, "notes_on_the_results": {"doubts": ["A cell changed its shape by 10%, which a film's surroundings might not allow. So it may no longer have the named structure."]}, "run_times": ["relaxations with the learned potential PET-MAD, and not DFT, 4 runs (212 atoms): 33 to 74 s each on 4 vCPUs (AMD EPYC).", "PBEsol relaxation, in VASP, 9 runs (212 atoms): 726 to 5,044 s each on 32 vCPUs (AMD EPYC, Intel Xeon).", "r²SCAN single point with optical matrix elements, in VASP, 6 runs (212 atoms): 1,702 to 3,808 s each on 32 vCPUs (AMD EPYC, Intel Xeon).", "PBEsol single point with optical matrix elements, in VASP, 6 runs (212 atoms): 1,143 to 1,866 s each on 32 vCPUs (AMD EPYC, Intel Xeon).", "LDA single point with optical matrix elements, in VASP, 6 runs (212 atoms): 776 to 1,765 s each on 32 vCPUs (AMD EPYC, Intel Xeon)."]}